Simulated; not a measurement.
{"formula": "BaNi2In2", "space_group": "P4/nmm", "property": "orbital make-up of the electronic states", "method": {"name": "r²SCAN, with Löwdin's projections of the states", "program": "our DFT code", "known_error": "In our tests on 61 crystals, our DFT code and VASP agreed within 0.05 eV on a centre and 1 point on a share nine times in ten, but another choice of orbitals often changes a share by 10 to 60% of itself, and typically moves a centre by 0.1 eV, or by 0.3 for an early metal's d and 0.7 for a metal's p."}, "notes": ["Our DFT code projects the states on free atoms' orbitals, made orthogonal by Löwdin's method, and our own script averages over energy, so counts and shares are approximate.", "A shell's centre is the mean energy of the middle 80% of its filled states, over all its element's atoms, and its marks are the means around their 10% and 90% points. Its count includes its share of the bonds, so a formally empty shell has one too.", "Energies are from the Fermi level, and states are counted down to −12 eV, or −17 for Ba 5p, In 5s and In 5p. A shell may have gaps between its marks, so its centre is a mean and needn't be a level. Weight in a distant band can pull a mark far out, and the centre too.", "Densities of states are of both spins, and are converged to about 5%, except beside narrow peaks and in dips. Those at the Fermi level are averaged over about 0.1 eV, so beside a steep edge they take in its tail.", "The rest of the states lies in shells that aren't named, such as most elements' outer s, or in no orbital, as between the atoms. Most metals' empty p shells aren't projected on, so their neighbours' counts and shares take in part of that weight.", "The empty d shell of Ba is projected on for the shares, and not for the counts.", "The d shell of Ba is wide enough to take in part of the neighbours' states, so its weight at the Fermi level can be too high.", "These states are calculated without spin–orbit coupling, which would split Ba 5p and In 5p."], "values": {"filled_shells": {"Ba 5p": {"electrons_per_atom": 5.9, "centre_eV": -13.34, "lower_mark_eV": -13.5, "upper_mark_eV": -12.5}, "Ni 3d": {"electrons_per_atom": 9.0, "centre_eV": -1.34, "lower_mark_eV": -2.1, "upper_mark_eV": -0.8}, "In 5s": {"electrons_per_atom": 1.4, "centre_eV": -5.52, "lower_mark_eV": -7.4, "upper_mark_eV": -2.1}, "In 5p": {"electrons_per_atom": 2.4, "centre_eV": -2.33, "lower_mark_eV": -6.7, "upper_mark_eV": -0.4}}, "states_at_the_fermi_level_per_eV_per_atom": 0.69, "mean_states_per_eV_per_atom_in_ranges_from_the_fermi_level": {"−1.5 to 0 eV": 1.91, "−0.3 to 0 eV": 0.79, "0 to 0.3 eV": 0.59, "0 to 1.5 eV": 0.56}, "shares_at_the_fermi_level_percent": {"Ni 3d": 39, "In 5p": 34, "Ba 5d": 15, "In 5s": 4, "the rest": 7}, "states_at_the_fermi_level_per_eV_per_atom_of_its_element": {"Ba 5d": 0.53, "Ni 3d": 0.67, "In 5s": 0.064, "In 5p": 0.59}}, "structure": {"origin_choice": 2, "cell": {"a": 4.651, "c": 10.37}, "sites": [["Ba", "2c", 0.25, 0.25, 0.2356], ["Ni", "2a", 0.75, 0.25, 0], ["Ni", "2c", 0.25, 0.25, 0.6258], ["In", "2b", 0.75, 0.25, 0.5], ["In", "2c", 0.25, 0.25, 0.8864]], "relaxed_in": "r²SCAN", "starting_structure": "a calculated one from the Open Quantum Materials Database"}, "ground_state": {"method": "r²SCAN", "program": "our DFT code", "energy_above_hull_meV_per_atom": 195, "magnetic_order": "none"}, "notes_on_the_results": {"notes": ["Within 1.5 eV of the Fermi level the density of states, per eV and atom and averaged over about 0.1 eV, is highest (6.40) at −1.20 eV. It stays above half of that from −1.33 to −1.02 eV. Within 1.5 eV of the Fermi level it is lowest (0.41) at the upper end of that range."]}, "run_times": {"this_property": ["Our DFT code, r²SCAN single point with density of states, 2 runs (10 atoms, 256 k-points, 1,372-point k-mesh for the density of states): 25 to 36 s each on 16 vCPUs (Intel Xeon).", "Of these, the runs added for the analysis of the shells (methods run: r²SCAN) used 9.6 vCPU-minutes.", "Of these, the runs added for the analysis of the Fermi level (methods run: r²SCAN) used 6.7 vCPU-minutes.", "A calculation may also rest on runs that weren't added for it."]}}